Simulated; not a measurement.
{"formula": "C6H5BrN2", "space_group": "P2_1/c", "property": "spin–orbit splittings at the band edges", "method": {"name": "r²SCAN with spin–orbit coupling", "program": "dft", "known_error": "In our tests on 11 semiconductors with no atom heavier than tellurium, r²SCAN's split-off energies were typically 5% under the measured ones (in Carrier and Wei, arXiv:cond-mat/0403409), while its gaps are usually too narrow, and its spin splittings have had only one test against measurement (Sakano et al., arXiv:1205.3005)."}, "notes": ["The bands, and so the gap, were made self-consistent with spin–orbit coupling, with no atom moved.", "The crystal has an inversion, which with time reversal keeps every level twofold, so no band's spins are split."], "caution": "The crystal's structure or ground state is in some doubt; see the notes after the results.", "values": {"r²SCAN_gap_without_the_coupling_eV": 1.9, "r²SCAN_gap_with_the_coupling_eV": 1.83, "valence_top_at": "Γ", "conduction_bottom_at": "Γ", "valence_spin_splitting_meV": 0, "valence_spin_splitting_coefficient_α_eV_Å": 0, "conduction_spin_splitting_meV": 0, "conduction_spin_splitting_coefficient_α_eV_Å": 0}, "structure": {"cell": {"a": 7.198, "b": 12.221, "c": 8.537, "beta": 118.67}, "sites": [["C", "4e", 0.0705, 0.1424, 0.4593], ["C", "4e", 0.0986, 0.6824, 0.2043], ["C", "4e", 0.1425, 0.7052, 0.7258], ["C", "4e", 0.2215, 0.6091, 0.3399], ["C", "4e", 0.3089, 0.67, 0.8842], ["C", "4e", 0.3878, 0.6496, 0.4946], ["H", "4e", 0.0477, 0.6473, 0.6213], ["H", "4e", 0.1889, 0.5223, 0.3271], ["H", "4e", 0.3538, 0.5847, 0.9124], ["H", "4e", 0.4888, 0.5987, 0.6072], ["H", "4e", 0.4548, 0.209, 0.3691], ["N", "4e", 0.2025, 0.1103, 0.5943], ["N", "4e", 0.4245, 0.7426, 0.0119], ["Br", "4e", 0.2832, 0.0864, 0.1736]], "relaxed_in": "r²SCAN+rVV10", "starting_structure": "a measured one from the Crystallography Open Database"}, "ground_state": {"method": "r²SCAN+rVV10", "program": "dft", "energy_above_hull_meV_per_atom": 300, "magnetic_order": "none"}, "notes_on_the_results": {"notes": ["Without the coupling, neither edge is a threefold level that lies clear of the other bands, so no split-off energy is given.", "The remaining notes are on the crystal's structure and ground state.", "In our tests on crystals of molecules, so narrow a gap in r²SCAN+rVV10 was typically 25 to 40% narrower than HSE06's, which may itself be too narrow."]}, "run_times": {"this_property": ["r²SCAN single point, 2 runs (56 atoms): 11 s (20 k-points) and 21 s (60 k-points) on 16 vCPUs (Intel Xeon).", "r²SCAN single point with band energies, 2 runs (56 atoms, 20 k-points): 13 s (bands at 5 k-points) and 30 s (bands at 68 k-points) on 16 vCPUs (Intel Xeon).", "r²SCAN+SOC single point with band energies (56 atoms, 20 k-points, with a search for the band edges over many further k-points): 34 s on 16 vCPUs (Intel Xeon).", "Together these used 29 vCPU-minutes."]}}